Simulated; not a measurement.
{"material": "Si₀.₈₇₅Ge₀.₁₂₅/Ge on Si(001)", "family": "junctions of silicon, germanium and tin", "design": {"substrate": "Si", "face": "001", "first": "Si0.875Ge0.125", "second": "Ge"}, "junction": "Si₀.₈₇₅Ge₀.₁₂₅/Ge on Si(001)", "substrate": "Si", "face": "001", "method": "VASP. Each layer is strained to the substrate's lattice and relaxed in r²SCAN+rVV10. Its band edges are HSE06's, plus the shift that spin–orbit coupling gives the valence edge in r²SCAN. A superlattice of the two, relaxed in r²SCAN, lines them up. An alloy's conduction edge is the centre of its lowest unfolded valley. Its valence edge comes from the centre of its cell's three top levels, split again by the standard three-band formula, with its parents' calculated splitting under this strain and the cell's own strength of spin–orbit coupling.", "check_against_measurements": {"summary": "Against 19 measured junctions on (001), the barrier for holes missed by 0.10 eV on average, which passed narrowly. Most were measured by only one laboratory each, 17 have pure silicon as one side, and only three differ in tin, by up to 10%. The four barriers for electrons all join silicon to alloys with at most 35% germanium, so those in germanium-rich or tin alloys are unchecked, as are junctions of germanium with its tin alloys, the (110) face and the gaps.", "properties": {"barrier for holes": {"bar": "met", "least_change_taken_as_resolved": "0.2 eV"}, "barrier for electrons": {"bar": "missed, with only four measured junctions against the six needed, though those were 0.05 eV off on average", "least_change_taken_as_resolved": "0.2 eV"}}}, "limits": "The atoms are at rest and the interfaces abrupt. Each layer is taken as coherent and uniform, whether or not it could be grown so. This method's gaps are mostly too small, by up to about 0.3 eV in cubic III–V compounds, 0.5 in cubic II–VI ones and 0.9 in ZnO, so it can close a narrow gap that is really open. Against the centre of the top levels in cells of 256 atoms, in r²SCAN without spin–orbit coupling, an alloy's valence edge was mostly within 0.04 eV, but up to 0.12 too low in alloys of very unlike anions, whose highest, partly localised level lay up to 0.18 above it. The small cell also mixes the valleys, so the conduction edge can lie 0.3 eV above the cell's lowest level, and is then uncertain by about 0.1.", "definition": "A barrier is the step in energy that a carrier meets in passing from the first layer into the second, as the mean of the superlattice's two interfaces. For electrons it is the second layer's conduction edge less the first's, and for holes the first layer's valence edge less the second's.", "barriers_eV": {"HSE06": {"electrons": 0.361, "holes": -0.858}, "HSE06 with spin–orbit coupling": {"electrons": 0.361, "holes": -0.928}}, "alignment_as_calculated": "of type II, with electrons in the first layer and holes in the second, whose edges lie 0.09 eV apart (within the method's error of touching)", "first_layer": {"material": "Si0.875Ge0.125", "cell": "one special quasirandom structure of 32 atoms", "unstrained_a_by_Vegards_law_A": 5.459, "mean_strain_in_plane_percent": -0.49, "strain_along_growth_axis_percent": 0.29, "mean_tensile_stress_in_plane_GPa": -0.7, "mean_bond_lengths_A": {"Ge–Ge": 2.422, "Si–Ge": 2.383, "Si–Si": 2.35}, "band_gap_eV": {"HSE06": 1.05, "HSE06 with spin–orbit coupling": 1.022}, "HSE06_valleys_above_conduction_edge_eV": {"Δ": [0.0, 0.0, 0.07], "X": [0.08, 0.12, 0.16], "L": [0.98, 0.98, 0.99, 0.98], "Γ": [2.13]}, "splitting_of_top_two_valence_bands_from_its_parents_under_this_strain_eV": 0.032, "small_cells_own_highest_level_above_the_valence_edge_eV": -0.001, "structure_before_relaxing": {"cell_A": [[7.682, 0.0, 0.0], [0.0, 7.682, 0.0], [0.0, 0.0, 10.969]], "symbols": ["Si", "Si", "Si", "Si", "Si", "Si", "Si", "Si", "Si", "Si", "Si", "Si", "Si", "Si", "Si", "Si", "Si", "Si", "Si", "Ge", "Si", "Ge", "Si", "Ge", "Si", "Si", "Si", "Si", "Si", "Si", "Ge", "Si"], "positions_A": [[0.0, 0.0, 0.686], [1.92, 0.0, 2.057], [1.92, 1.92, 3.428], [0.0, 1.92, 4.799], [0.0, 0.0, 6.17], [1.92, 0.0, 7.541], [1.92, 1.92, 8.912], [0.0, 1.92, 10.283], [0.0, 3.841, 0.686], [1.92, 3.841, 2.057], [1.92, 5.762, 3.428], [0.0, 5.762, 4.799], [0.0, 3.841, 6.17], [1.92, 3.841, 7.541], [1.92, 5.762, 8.912], [0.0, 5.762, 10.283], [3.841, 0.0, 0.686], [5.762, 0.0, 2.057], [5.762, 1.92, 3.428], [3.841, 1.92, 4.799], [3.841, 0.0, 6.17], [5.762, 0.0, 7.541], [5.762, 1.92, 8.912], [3.841, 1.92, 10.283], [3.841, 3.841, 0.686], [5.762, 3.841, 2.057], [5.762, 5.762, 3.428], [3.841, 5.762, 4.799], [3.841, 3.841, 6.17], [5.762, 3.841, 7.541], [5.762, 5.762, 8.912], [3.841, 5.762, 10.283]]}, "structure_after_relaxing": {"cell_A": [[7.682, 0.0, 0.0], [0.0, 7.682, 0.0], [0.0, 0.0, 10.95]], "symbols": ["Si", "Si", "Si", "Si", "Si", "Si", "Si", "Si", "Si", "Si", "Si", "Si", "Si", "Si", "Si", "Si", "Si", "Si", "Si", "Ge", "Si", "Ge", "Si", "Ge", "Si", "Si", "Si", "Si", "Si", "Si", "Ge", "Si"], "positions_A": [[0.004, 0.0, 0.683], [1.913, -0.003, 2.058], [1.897, 1.924, 3.397], [0.007, 1.924, 4.779], [0.028, -0.001, 6.129], [1.913, -0.007, 7.528], [1.898, 1.921, 8.876], [0.005, 1.925, 10.267], [0.007, 3.842, 0.688], [1.913, 3.845, 2.058], [1.916, 5.758, 3.423], [0.004, 5.758, 4.786], [0.004, 3.841, 6.149], [1.914, 3.848, 7.529], [1.916, 5.761, 8.902], [0.027, 5.759, 10.289], [3.837, -0.019, 0.709], [5.769, -0.007, 2.053], [5.785, 1.92, 3.401], [3.834, 1.923, 4.78], [3.813, -0.021, 6.154], [5.768, 0.017, 7.506], [5.785, 1.944, 8.895], [3.838, 1.925, 10.269], [3.834, 3.861, 0.714], [5.769, 3.849, 2.053], [5.765, 5.762, 3.428], [3.837, 5.757, 4.787], [3.837, 3.86, 6.175], [5.769, 3.824, 7.508], [5.764, 5.736, 8.924], [3.813, 5.759, 10.292]]}}, "second_layer": {"material": "Ge", "cell": "four atoms", "unstrained_a_by_Vegards_law_A": 5.65, "mean_strain_in_plane_percent": -3.86, "strain_along_growth_axis_percent": 2.84, "mean_tensile_stress_in_plane_GPa": -6.5, "mean_bond_lengths_A": {"Ge–Ge": 2.408}, "band_gap_eV": {"HSE06": 0.553, "HSE06 with spin–orbit coupling": 0.455}, "HSE06_valleys_above_conduction_edge_eV": {"Δ": [-0.0, -0.0, 0.68], "L": [0.13, 0.13, 0.13, 0.13], "X": [0.23, 0.23, 0.83], "Γ": [0.62]}, "r2SCAN_splitting_of_top_two_valence_bands_eV": 0.162, "structure_before_relaxing": {"cell_A": [[3.841, 0.0, 0.0], [0.0, 3.841, 0.0], [0.0, 0.0, 5.863]], "symbols": ["Ge", "Ge", "Ge", "Ge"], "positions_A": [[0.0, 0.0, 0.733], [1.92, 0.0, 2.199], [1.92, 1.92, 3.664], [0.0, 1.92, 5.13]]}, "structure_after_relaxing": {"cell_A": [[3.841, 0.0, 0.0], [0.0, 3.841, 0.0], [0.0, 0.0, 5.81]], "symbols": ["Ge", "Ge", "Ge", "Ge"], "positions_A": [[0.0, -0.0, 0.726], [1.92, 0.0, 2.179], [1.92, 1.92, 3.632], [-0.0, 1.92, 5.084]]}}, "superlattice_before_relaxing": {"cell_A": [[7.682, 0.0, 0.0], [0.0, 7.682, 0.0], [0.0, 0.0, 33.856]], "symbols": ["Si", "Si", "Si", "Si", "Si", "Si", "Si", "Si", "Si", "Si", "Si", "Si", "Si", "Si", "Si", "Si", "Si", "Si", "Si", "Ge", "Si", "Ge", "Si", "Ge", "Si", "Si", "Si", "Si", "Si", "Si", "Ge", "Si", "Si", "Si", "Si", "Si", "Si", "Si", "Si", "Si", "Si", "Si", "Si", "Ge", "Si", "Si", "Si", "Si", "Ge", "Ge", "Ge", "Ge", "Ge", "Ge", "Ge", "Ge", "Ge", "Ge", "Ge", "Ge", "Ge", "Ge", "Ge", "Ge", "Ge", "Ge", "Ge", "Ge", "Ge", "Ge", "Ge", "Ge", "Ge", "Ge", "Ge", "Ge", "Ge", "Ge", "Ge", "Ge", "Ge", "Ge", "Ge", "Ge", "Ge", "Ge", "Ge", "Ge", "Ge", "Ge", "Ge", "Ge", "Ge", "Ge", "Ge", "Ge"], "positions_A": [[0.004, 0.0, 0.683], [1.913, 7.679, 2.058], [1.897, 1.924, 3.397], [0.007, 1.924, 4.779], [0.028, 7.681, 6.129], [1.913, 7.675, 7.528], [1.898, 1.921, 8.876], [0.005, 1.925, 10.267], [0.007, 3.842, 0.688], [1.913, 3.845, 2.058], [1.916, 5.758, 3.423], [0.004, 5.758, 4.786], [0.004, 3.841, 6.149], [1.914, 3.848, 7.529], [1.916, 5.761, 8.902], [0.027, 5.759, 10.289], [3.837, 7.663, 0.709], [5.769, 7.675, 2.053], [5.785, 1.92, 3.401], [3.834, 1.923, 4.78], [3.813, 7.661, 6.154], [5.768, 0.017, 7.506], [5.785, 1.944, 8.895], [3.838, 1.925, 10.269], [3.834, 3.861, 0.714], [5.769, 3.849, 2.053], [5.765, 5.762, 3.428], [3.837, 5.757, 4.787], [3.837, 3.86, 6.175], [5.769, 3.824, 7.508], [5.764, 5.736, 8.924], [3.813, 5.759, 10.292], [0.004, 0.0, 11.632], [1.913, 7.679, 13.007], [1.897, 1.924, 14.346], [0.007, 1.924, 15.729], [0.007, 3.842, 11.637], [1.913, 3.845, 13.008], [1.916, 5.758, 14.373], [0.004, 5.758, 15.736], [3.837, 7.663, 11.659], [5.769, 7.675, 13.002], [5.785, 1.92, 14.351], [3.834, 1.923, 15.729], [3.834, 3.861, 11.664], [5.769, 3.849, 13.003], [5.765, 5.762, 14.378], [3.837, 5.757, 15.737], [0.0, 0.0, 17.151], [1.92, 0.0, 18.603], [1.92, 1.92, 20.056], [0.0, 1.92, 21.508], [0.0, 0.0, 22.961], [1.92, 0.0, 24.414], [1.92, 1.92, 25.866], [0.0, 1.92, 27.319], [0.0, 0.0, 28.771], [1.92, 0.0, 30.224], [1.92, 1.92, 31.677], [0.0, 1.92, 33.129], [0.0, 3.841, 17.151], [1.92, 3.841, 18.603], [1.92, 5.762, 20.056], [0.0, 5.762, 21.508], [0.0, 3.841, 22.961], [1.92, 3.841, 24.414], [1.92, 5.762, 25.866], [0.0, 5.762, 27.319], [0.0, 3.841, 28.771], [1.92, 3.841, 30.224], [1.92, 5.762, 31.677], [0.0, 5.762, 33.129], [3.841, 0.0, 17.151], [5.762, 0.0, 18.603], [5.762, 1.92, 20.056], [3.841, 1.92, 21.508], [3.841, 0.0, 22.961], [5.762, 0.0, 24.414], [5.762, 1.92, 25.866], [3.841, 1.92, 27.319], [3.841, 0.0, 28.771], [5.762, 0.0, 30.224], [5.762, 1.92, 31.677], [3.841, 1.92, 33.129], [3.841, 3.841, 17.151], [5.762, 3.841, 18.603], [5.762, 5.762, 20.056], [3.841, 5.762, 21.508], [3.841, 3.841, 22.961], [5.762, 3.841, 24.414], [5.762, 5.762, 25.866], [3.841, 5.762, 27.319], [3.841, 3.841, 28.771], [5.762, 3.841, 30.224], [5.762, 5.762, 31.677], [3.841, 5.762, 33.129]]}, "superlattice_after_relaxing": {"cell_A": [[7.682, 0.0, 0.0], [0.0, 7.682, 0.0], [0.0, 0.0, 33.856]], "symbols": ["Si", "Si", "Si", "Si", "Si", "Si", "Si", "Si", "Si", "Si", "Si", "Si", "Si", "Si", "Si", "Si", "Si", "Si", "Si", "Ge", "Si", "Ge", "Si", "Ge", "Si", "Si", "Si", "Si", "Si", "Si", "Ge", "Si", "Si", "Si", "Si", "Si", "Si", "Si", "Si", "Si", "Si", "Si", "Si", "Ge", "Si", "Si", "Si", "Si", "Ge", "Ge", "Ge", "Ge", "Ge", "Ge", "Ge", "Ge", "Ge", "Ge", "Ge", "Ge", "Ge", "Ge", "Ge", "Ge", "Ge", "Ge", "Ge", "Ge", "Ge", "Ge", "Ge", "Ge", "Ge", "Ge", "Ge", "Ge", "Ge", "Ge", "Ge", "Ge", "Ge", "Ge", "Ge", "Ge", "Ge", "Ge", "Ge", "Ge", "Ge", "Ge", "Ge", "Ge", "Ge", "Ge", "Ge", "Ge"], "positions_A": [[-0.001, -0.006, 0.699], [1.917, 7.675, 2.052], [1.897, 1.926, 3.386], [0.01, 1.924, 4.775], [0.029, 7.68, 6.123], [1.913, 7.675, 7.524], [1.897, 1.921, 8.872], [0.006, 1.925, 10.263], [-0.003, 3.847, 0.696], [1.917, 3.847, 2.042], [1.92, 5.756, 3.417], [0.004, 5.756, 4.779], [0.005, 3.842, 6.145], [1.913, 3.847, 7.525], [1.917, 5.761, 8.899], [0.029, 5.758, 10.287], [3.842, 7.681, 0.708], [5.765, 7.677, 2.057], [5.785, 1.92, 3.404], [3.832, 1.924, 4.776], [3.812, 7.661, 6.15], [5.768, 0.017, 7.502], [5.785, 1.944, 8.892], [3.836, 1.924, 10.266], [3.844, 3.842, 0.705], [5.765, 3.845, 2.056], [5.762, 5.761, 3.426], [3.837, 5.756, 4.785], [3.836, 3.86, 6.172], [5.769, 3.824, 7.504], [5.764, 5.735, 8.922], [3.811, 5.758, 10.29], [0.004, 0.001, 11.626], [1.912, 7.679, 13.002], [1.893, 1.918, 14.349], [-0.003, 1.92, 15.718], [0.01, 3.841, 11.634], [1.912, 3.844, 13.012], [1.914, 5.764, 14.372], [-0.001, 5.763, 15.726], [3.837, 7.663, 11.655], [5.77, 7.674, 12.993], [5.789, 1.92, 14.335], [3.844, 1.92, 15.712], [3.831, 3.861, 11.663], [5.77, 3.85, 12.994], [5.768, 5.762, 14.367], [3.842, 5.762, 15.716], [-0.001, 0.001, 17.125], [1.916, -0.003, 18.592], [1.92, 1.921, 20.044], [0.0, 1.921, 21.503], [-0.0, 0.002, 22.961], [1.921, 0.001, 24.416], [1.921, 1.921, 25.872], [-0.0, 1.921, 27.328], [0.0, -0.0, 28.785], [1.921, 0.001, 30.241], [1.922, 1.92, 31.7], [-0.001, 1.92, 33.159], [-0.001, 3.84, 17.124], [1.916, 3.845, 18.592], [1.916, 5.762, 20.05], [0.0, 5.762, 21.509], [-0.0, 3.84, 22.961], [1.921, 3.841, 24.416], [1.921, 5.762, 25.872], [-0.0, 5.762, 27.328], [0.0, 3.841, 28.785], [1.921, 3.84, 30.242], [1.922, 5.762, 31.695], [-0.001, 5.762, 33.149], [3.842, -0.026, 17.144], [5.766, -0.003, 18.593], [5.762, 1.921, 20.045], [3.841, 1.921, 21.501], [3.841, 0.001, 22.959], [5.761, 0.001, 24.416], [5.761, 1.921, 25.872], [3.841, 1.921, 27.327], [3.841, 0.001, 28.784], [5.761, 0.001, 30.24], [5.76, 1.92, 31.699], [3.842, 1.92, 33.161], [3.842, 3.868, 17.143], [5.766, 3.845, 18.593], [5.766, 5.762, 20.051], [3.841, 5.762, 21.503], [3.841, 3.841, 22.959], [5.761, 3.841, 24.416], [5.761, 5.762, 25.871], [3.841, 5.762, 27.328], [3.841, 3.84, 28.784], [5.761, 3.84, 30.241], [5.759, 5.762, 31.694], [3.842, 5.762, 33.158]]}, "run_times": ["r²SCAN+rVV10 relaxation of a strained layer in VASP, 2 runs (4 to 32 atoms): 154 to 632 s each on 16 vCPUs (Intel Xeon).", "r²SCAN and HSE06 levels of a strained layer in VASP, 2 runs (4 to 32 atoms): 197 to 923 s each on 16 vCPUs (AMD EPYC).", "r²SCAN levels of a strained layer, without and with spin–orbit coupling, in VASP, 2 runs (4 to 32 atoms): 65 to 376 s each on 16 vCPUs (Intel Xeon).", "r²SCAN relaxation of the superlattice in VASP (96 atoms): 554 s on 60 vCPUs (AMD EPYC)."]}